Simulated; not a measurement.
{"formula": "Tm2Ti2O7", "space_group": "Fd-3m", "property": "lattice thermal conductivity", "of": {"temperature_K": 600}, "method": {"name": "the phonons' Boltzmann equation with three-phonon, four-phonon and isotope scattering, and wave-like tunnelling between branches, on forces from r²SCAN", "program": "Our DFT code, phono3py 4.13 and FourPhonon 1.3, with our own scripts for the force constants", "known_error": "In our tests near 300 K, some in PBEsol, crystals that were too anharmonic for this method or had imaginary modes came out at 0.3 to 4 times the measured value."}, "notes": ["The crystal is taken as perfectly ordered, and any mixing of its elements on one kind of site, as in a solid solution, would usually lower the conductivity, and greatly if their masses differ widely.", "Wavevectors q are in the reciprocal axes of the conventional cell.", "Our tests of these vibrations against measurement had no crystal with a partly filled 4f shell in the core.", "The remaining notes are on the crystal's structure and ground state.", "A real form can lie above another if it is made at high pressure or temperature. DFT can also misrank two forms, as r²SCAN puts rutile above anatase, and hcp Co above bcc.", "Tm is calculated as trivalent, with its 4f electrons held in the core, so their moment and levels are left out. Its PAW file is pslibrary's, regenerated with an added f projector that was set by agreement with VASP.", "Tm's empty 4f level may really lie below the conduction band, and narrow the gap.", "The gap in r²SCAN is usually too narrow, unless a real 4f level lies inside it."], "caution": "Some of these results are doubtful; see the notes after them.", "structure": {"origin_choice": 2, "cell": {"a": 9.996}, "sites": [["Tm", "16c", 0, 0, 0], ["Ti", "16d", 0.5, 0.5, 0.5], ["O", "8a", 0.125, 0.125, 0.125], ["O", "48f", 0.4176, 0.125, 0.125]], "relaxed_in": "r²SCAN", "starting_structure": "a calculated one from the Materials Project"}, "values": {"conductivity_W_per_m_K": null}, "ground_state": {"method": "r²SCAN", "program": "our DFT code", "energy_above_hull_meV_per_atom": 16, "magnetic_order_without_4f_moments": "none"}, "notes_on_the_results": {"notes": ["The conductivity isn't settled, since at 600 K the calculated widths of its phonons are on average 52.3% of their frequencies, counting none as over 100%, and we trust this perturbation theory only up to 8%. Without four-phonon scattering, whose calculated rates are unsure once they are so high, the mean width would be 31.3%. The fitted force constants give no imaginary phonon.", "The solution itself came to 1.53 W/(m K), as a mean over directions. That and the figures below may be far off, and count as no values. In our tests, crystals that were too anharmonic mostly came out at 0.4 to 0.9 times their measured conductivities, but CuI at 4 times. The force constants were fitted to the forces in 32 randomly displaced supercells, with Born charges found by perturbation theory in our DFT code with r²SCAN.", "The heat capacity is 3.39 MJ/(m³ K). In displacements as large as classical thermal motion's, the cubic forces are 19% of the harmonic ones. The strongest bonds set that figure, which says little of a loosely held atom. Over all the modes, most of which carry little heat, the phonons' widths are on average 52.3% of their frequencies, and would be 31.3% without four-phonon scattering. Four-phonon collisions make 38% of the scattering of those that carry the heat.", "Half of the heat is carried by phonons below 200 cm⁻¹, and nine tenths below 512, in a spectrum that reaches 825. Half is carried by free paths of over 0.15 nm, in modes that hold 6.7% of the heat capacity. Half is carried by phonons that are faster than 2.8 km/s, and half by those that live longer than 0.05 ps. These medians follow whichever modes still carry the heat, so more scattering can raise them.", "By frequency, in steps of 100 cm⁻¹ from zero, the shares of the heat are 13, 37, 11, 14, 15, 4, 1 and 5%, with 1% above 800. By branch, counted from the lowest at each wavevector, the first 6 carry 0, 1, 1, 5, 4 and 1%, and the other 60 together 88%.", "These are the 8 modes with the largest shares of the heat on this mesh of 343 wavevectors, each with its number of equivalent wavevectors, its frequency, speed and lifetime, and their joint share: branch 4 at q = (1/7, 1/7, 1/7), ×8, 31 cm⁻¹, 3.0 km/s, 0.63 ps, 2.5%; branch 5 at q = (1/7, 1/7, 1/7), ×8, 31 cm⁻¹, 3.0 km/s, 0.63 ps, 2.5%; branch 13 at q = (4/7, 2/7, 2/7), ×24, 124 cm⁻¹, 5.6 km/s, 0.09 ps, 2.2%; branch 12 at q = (4/7, 4/7, 2/7), ×24, 121 cm⁻¹, 6.9 km/s, 0.05 ps, 2.1%; branch 12 at q = (4/7, 2/7, 2/7), ×24, 120 cm⁻¹, 6.4 km/s, 0.06 ps, 1.8%; branch 13 at q = (4/7, 4/7, 2/7), ×24, 125 cm⁻¹, 5.8 km/s, 0.07 ps, 1.8%; branch 13 at q = (3/7, 3/7, 1/7), ×24, 121 cm⁻¹, 6.8 km/s, 0.05 ps, 1.8%; branch 12 at q = (3/7, 3/7, 1/7), ×24, 121 cm⁻¹, 4.7 km/s, 0.09 ps, 1.6%. The modes nearest Γ also stand for the longer waves that the mesh misses, so their shares, and those of the lowest frequencies, depend on the mesh. The four-phonon rates are sampled at random, so the lifetime and share of a mode that is scattered mostly that way can be far off.", "It would be 9% higher without four-phonon scattering, the same with one isotope of each element, and the same by relaxation times. Tunnelling between modes gives 90% of it, or 1.4 W/(m K), which is left out of the shares of the heat above. In grains of 100 nm, whose walls scatter every phonon, it is 1.53 W/(m K), or 100% as much. That includes 1.4 W/(m K) of tunnelling, which was calculated again with the walls' scattering added to the modes' widths. Of the heat in those grains, tunnelling aside, half is carried below 202 cm⁻¹ and nine tenths below 512, and the lowest three branches carry 1%. Tunnelling isn't calculated again for the mean values without four-phonon scattering and with one isotope of each element, but is held at 1.4 W/(m K).", "By the fitted force constants, the lowest optical mode at Γ is 20 cm⁻¹, with 97% of its kinetic energy on Tm; and the lowest mode of the waves that double the cell, at L, is 23 cm⁻¹, moving the atoms mostly across the wavevector, with 100% of its kinetic energy on Tm. Under 40 cm⁻¹ the fit can be off by tens of cm⁻¹, and can hide a weak instability. A mode can be low because its atoms are heavy, so these shares needn't show which atom is held most loosely.", "At 600 K its phonons are strongly damped. Heat then also shifts their frequencies, which is left out, and can change the value by a third or more. The 4f levels of Tm, which scatter phonons and hold heat in a real crystal, are left out.", "A separate calculation of its harmonic spectrum, by frozen waves, found no imaginary mode at its own wavevectors.", "The remaining notes are on the crystal's structure and ground state.", "The crystal lies 16 meV per atom above another structure of this formula, one from the Materials Project in space group P2_1."]}, "run_times": {"this_property": ["Drawing of randomly displaced supercells: 2 s on 4 vCPUs (AMD EPYC).", "Our DFT code, r²SCAN single point, 24 runs: from 8 s (66 atoms, 9 k-points) to 36 s (110 atoms, 2×2×2 k-mesh) on 16 vCPUs, summing to 6.3 min.", "Our DFT code, r²SCAN single point, 12 runs: from 19 s to 26 s (both of those: 66 atoms, 4 k-points) on 4 vCPUs (AMD EPYC), summing to 4.5 min.", "Our DFT code, r²SCAN DFPT permittivity and Born charges with their ground state (22 atoms, 4×4×4 k-mesh, 6×6×6 k-mesh for the field's response in a reduced basis): 2.2 min on 16 vCPUs (AMD EPYC).", "phono3py and FourPhonon, phonon Boltzmann transport with three-phonon scattering and randomly sampled four-phonon processes, after a fit of force constants to given forces (22 atoms, 343 three-phonon q-points): 1.7 min on 16 vCPUs (AMD EPYC).", "Together these used 3.0 vCPU-hours."]}}